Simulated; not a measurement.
{"formula": "BaTiO3", "space_group": "P4mm", "property": "point defect", "of": {"defect": "interstitial Cr"}, "method": {"name": "DD-RSH-CAM supercell at one k-point, with the atoms relaxed from where r²SCAN left them after a search in PBEsol, and corrected for its size", "program": "VASP 6.6.1, with our DFT code for the band gap and the permittivities, and pydefect 0.10.1 for the correction", "known_error": "Only four levels of V to Ni in semiconductors were checked, which were 0.5 eV from measured ones on average and up to 1.2; those tests had no relaxation in the hybrid. This method failed a later check on impurities of many sorts, though it would have passed without the cases in Ge. It missed 6 of 24 measured levels, and we allowed at most a fifth. With each missed one put at a band edge, it was off by 19% of the gap on average, and a guess of mid-gap by 28%. That leaves out 82 more, which it hadn't settled or hadn't been run for. Of the 17 in hosts other than Ge it missed 3, and was off by 14%, against that guess's 25%."}, "notes": ["Charges from +6 to +2 were calculated, in a supercell of 60 atoms whose images lie 9.8 Å apart. There, at one mean-value k-point, away from Γ, VASP relaxed 35 defect structures with PBEsol, and then, with r²SCAN, the best at each charge that the defect held. A relaxation stops, often at its first step in the second functional, once it is predicted to gain under 4 meV more in the first or 8 meV in the second, and that gain is counted. One that runs out of steps may have up to 50 meV left. The size correction (after Kumagai and Oba) uses a static permittivity taken as 21 to over 200 by axis. In our DFT code's perturbation theory with r²SCAN a polar vibration is imaginary, at 129i cm⁻¹, so the crystal has no static permittivity of its own, and that vibration is taken as real and very soft.", "Only its likeliest places were calculated, so a lower one may have been missed. Only the nearest neighbours are listed, so longer bonds may be left out.", "The remaining notes are on the crystal's structure and ground state.", "The gap in r²SCAN is typically 20 to 30% too narrow, by our tests."], "caution": "Some of these results are doubtful; see the notes after them.", "structure": {"cell": {"a": 3.972, "c": 4.113}, "sites": [["Ba", "1a", 0, 0, 0], ["Ti", "1b", 0.5, 0.5, 0.4819], ["O", "1b", 0.5, 0.5, 0.0391], ["O", "2c", 0.5, 0, 0.5222]], "relaxed_in": "r²SCAN", "starting_structure": "a measured one from the Crystallography Open Database"}, "values": {"host_band_gap_eV": 4.34, "stable_charges": null, "transition_levels": [{"charges": "+5/+4", "above_valence_band_eV": 0.21, "below_conduction_band_eV": 4.13}, {"charges": "+4/+3", "above_valence_band_eV": 0.33, "below_conduction_band_eV": 4.01}, {"charges": "+3/+2", "above_valence_band_eV": 1.91, "below_conduction_band_eV": 2.43}, {"charges": "+2/+1", "above_valence_band_eV": null, "below_conduction_band_eV": null}, {"charges": "+1/0", "above_valence_band_eV": null, "below_conduction_band_eV": null}], "capture_of_a_carrier": {"charge_before": 3, "captures": "electron", "zero_phonon_line_eV": 2.43, "relaxation_energy_eV": 1.11, "mean_phonon_energy_meV": 83, "huang_rhys_factor": 13.4, "classical_barrier_to_nonradiative_capture_eV": 0.4, "emission_peak_if_radiative_eV": 1.33, "emission_width_at_300_K_eV": 0.74}}, "ground_state": {"method": "r²SCAN", "program": "our DFT code", "energy_above_hull_meV_per_atom": 0, "magnetic_order": "none"}, "notes_on_the_results": {"notes": ["By its imaginary polar vibration the perfect crystal would distort at 0 K, and these numbers are for the undistorted form.", "VASP then relaxed the perfect cell and five of the defect's structures in DD-RSH-CAM, on the same lattice. The perfect cell's atoms moved by up to 0.03 Å, which gained 0.13 eV, and the defect's structures were given the same moves beforehand. The valence-band top is the perfect cell's highest level, moved by r²SCAN's step from its k-point to the true top. The gap of 4.34 eV is DD-RSH-CAM's by our DFT code on r²SCAN's structure, plus the 0.06 eV by which relaxing widened it at the cell's k-point. DD-RSH-CAM's share of exact exchange falls from 100% at short range to 18% at long range, which is the inverse of the crystal's electronic permittivity, and is half way between at 0.3 Å. Where a band edge is made of d levels whose shell isn't full, DD-RSH-CAM's gap can be far too wide: by 1 to 3 eV in the monoxides from MnO to NiO (Liu et al., 2020, J. Phys.: Condens. Matter 32, 015502). In our tests it is 0.7 eV too wide in TiO₂, whose shell is empty, and in LiCoO₂, whose cobalt has no moment, it is 6.5 eV where HSE06 gives 4.2.", "With r²SCAN, VASP also ran the states that are stable or nearly so in a larger supercell, of 130 atoms whose images lie 12.6 Å apart, but not every run there finished and came to rest. So they all keep the first cell's energies.", "As the Fermi level rises through the gap, the defect's charge seems to go from +5 to +4, then +3, then +2, then +1, then 0. (+5/+4) lies 0.21 eV above the valence-band top and 4.13 eV below the conduction-band bottom. (+4/+3) lies 0.33 eV above the valence-band top and 4.01 eV below the conduction-band bottom. (+3/+2) lies 1.91 eV above the valence-band top and 2.43 eV below the conduction-band bottom. (+2/+1) isn't settled: at a charge of +1, a further electron may well be held like the one before it, but this method can't show by how much. (+1/0) isn't settled: at a charge of +1, a further electron may well be held like the one before it, but this method can't show by how much. It isn't known whether the defect can turn negative.", "Counting from the valence-band top, the study from r²SCAN's energies, in HSE06's gap of 3.3 eV, has (+6/+5) at 0.44 eV; (+5/+4) at 0.79 eV; (+4/+3) at 0.85 eV; (+3/+2) at 1.57 eV; (+2/+1) not settled; (+1/0) not settled. That puts (+6/+5) 2.88 eV, (+5/+4) 2.52 eV, (+4/+3) 2.47 eV and (+3/+2) 1.74 eV below HSE06's conduction-band bottom. Not all of that study's levels are settled.", "At a charge of +4, with two unpaired electrons and 89% of the atoms' spin on one Cr, it has 4 O at 1.77 to 1.80 Å. At a charge of +3, with three unpaired electrons and 92% of the atoms' spin on one Cr, it has 4 O at 1.83 to 1.88 Å. At a charge of +5, with one unpaired electron and 77% of the atoms' spin on one Cr, it has 5 O at 1.71 to 1.91 Å, and one O atom has moved 1.2 Å towards it. At a charge of +2, with four unpaired electrons and 93% of the atoms' spin on one Cr, it has 4 O at 1.95 Å.", "The defect's own relaxation in DD-RSH-CAM gained 0.49 eV at +6, 0.26 eV at +5, 0.35 eV at +4, 0.08 eV at +3 and 0.03 eV at +2.", "At a charge of +3 the defect can capture an electron from the conduction-band bottom, which frees 2.43 eV. The atoms then move, by 1.3 amu^½ Å in mass-weighted distance, and give 1.11 eV to phonons, so the emission peaks at 1.33 eV. Of that relaxation, 0.45 eV is the correction for the cell's size, mostly for the ions' polarisation beyond it. The motion and its forces are only those within the cell. By the forces that set off that motion, the phonons' mean energy is 83 meV, and so the Huang–Rhys factor is 13. That makes the band 0.71 eV wide at half its height in the cold, and 0.74 eV at 300 K. The two states' parabolas cross 0.40 eV up, which is the classical barrier to capture without light. Any error in DD-RSH-CAM's gap passes into these energies. Stiff modes rule the phonons' mean energy, so the Huang–Rhys factor is a lower bound. This isn't the light of a transition within Cr's own d or f shells, which wasn't calculated. This hybrid's light wasn't checked against measurement.", "Where Cr has a partly filled d or f shell, its levels are less sure, since its starting structures and spins come from semilocal functionals, and a hybrid too can misplace such a shell. That near the valence-band top, and at so high a charge, (+5/+4) may not lie in the gap at all, given the error of the correction for the cell's size. At a charge of +5 the correction for the cell's size is 1.6 eV. It takes the charge as a point, and hasn't been tested here at so high a charge, so what rests on that state is less sure than usual.", "The charge +4 is stable by only 0.06 eV, which is within this method's error, so it may not be stable at all.", "Another form of this crystal is 2 meV per atom lower, so this one may be unstable to a distortion that this supercell can't hold.", "This defect has no settled list of stable charges in HSE06 or DD-RSH-CAM, so the functionals aren't compared on those, or on whether it has donor or acceptor levels. Of the levels that can be compared, (+5/+4) differs most: r²SCAN and DD-RSH-CAM put it 24% and 5% of the way up their gaps, and differ by 19% of the gap. Levels that aren't settled in r²SCAN, HSE06 or DD-RSH-CAM are left out of this comparison, and the functionals may differ more on those. These results aren't independent: each hybrid starts from r²SCAN's structures and spins and tries no other charge, and r²SCAN takes HSE06's band edges."]}, "run_times": {"this_property": ["Our DFT code, r²SCAN DFPT permittivity and Born charges with their ground state (5 atoms, 250 k-points, further k-points of its own for the field's response): 17 s on 4 vCPUs (Intel Xeon).", "Our DFT code, RPA@r²SCAN dielectric matrix at one q-point with its ground state (5 atoms, 8 k-points, 582 empty bands, 150 eV screening cutoff): 5 s on 4 vCPUs (AMD EPYC).", "Our DFT code, DD-RSH-CAM single point (5 atoms, 128 k-points): 12 s on 16 vCPUs (AMD EPYC).", "Our DFT code, r²SCAN single point (5 atoms, 128 k-points): 5 s on 4 vCPUs (AMD EPYC).", "Our DFT code, HSE06 single point (5 atoms, 128 k-points): 11 s on 16 vCPUs (AMD EPYC).", "Our DFT code, r²SCAN single point with band energies (5 atoms, 250 k-points, bands at 4 k-points): 5 s on 4 vCPUs (AMD EPYC).", "Our DFT code, r²SCAN DFPT Γ-point phonons, permittivity and Born charges with their ground state (5 atoms, 250 k-points, further k-points of its own for the field's response): 31 s on 4 vCPUs (Intel Xeon).", "pydefect, finite-size charge corrections, 51 runs: 2 to 7 s each on 4 vCPUs, summing to 2.3 min.", "Its runs, timed or not, include those on the perfect crystal, and the semilocal search for the defect's structures."]}}